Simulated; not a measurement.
{"material": "amorphous SiO₂/largely crystalline HfO₂ with an oxide layer of 75% Y and 25% Ge", "family": "dipole layers between amorphous silica and largely crystalline hafnia", "design": {"dopant": "Y", "codopant": "Ge", "share": 25}, "added_cations_1e14_per_cm2": {"Ge": 1.81, "Y": 5.44}, "method": "Learned potentials made this structure. NEP89 quenched the two films, and PET-MAD relaxed them, and then, with every mass set to 25 u, melted the middle of the stack at 5000 K, held it at 3200 K for 4.5 ps, cooled it to 1400 K in 9 ps and then to 100 K, and relaxed it. r²SCAN at 500 eV (PAW, Γ point, dipole correction) then relaxed it for up to 12 steps, towards 0.12 eV/Å. Atoms tagged 0 stayed where the potentials put them, and those tagged 2 moved as one body. The undoped stacks' and crystalline oxides' values were calculated beforehand in the DFT code, with the same PAW files. A threshold shift is the vacuum step of a blank, which is the same stack with a layer of HfO₂, less this stack's.", "check_against_measurements": "This method missed its check: for six elements, differences between mean shifts were 0.32 V off, where 0.25 was allowed and predicting no change gives 0.44. That supports a large change's direction, and not its size. The other quantities are unchecked. No measured shift was compared for Ge. Measured with Y alone, in other stacks: −0.14 V for 0.1 nm of its oxide, and −0.22 V for 0.7 nm (Zheng et al., IEEE Transactions on Electron Devices, 2022).", "limits": "There is no silicon channel, gate metal or fixed charge, and the layer was put at the interface by hand. The potentials have no explicit long-range electrostatics. PET-MAD's energies favour large dipoles more than r²SCAN's do, so it probably exaggerates differences between layers. The slab's free faces can set its gap. The melt's height is fixed by an assumed volume for each oxide, which the added thickness mostly repeats.", "note": "This is one small glass. Its step scatters from glass to glass by 0.6 to 1.2 V, depending on the layer, so only the mean of many is a prediction. A state's shares are as the DFT code divides it among the atoms, and another division would give other shares.", "zero_of_the_shifts": "The blank only adds HfO₂ to HfO₂, which should shift nothing, yet its vacuum step lies 0.26 ± 0.05 V from that of the stack with no layer, for an unknown cause. So the zero of these shifts is unsure by about that much, and those from the blank were mostly more negative than the measured ones.", "threshold_shift_of_all_cells_V": {"mean": -0.322, "standard_error": 0.075, "cells": 128, "mean_from_the_stack_with_no_layer": -0.057}, "r2SCAN": {"vacuum_step_hafnia_less_silica_eV": -2.067, "slab_gap_eV": 3.492, "highest_filled_state_shares": {"Si": 0.05, "O": 0.94, "Hf": 0.0, "Y": 0.01, "Ge": 0.0}, "lowest_empty_state_shares": {"Si": 0.0, "O": 0.39, "Hf": 0.61, "Y": 0.0, "Ge": 0.0}, "threshold_shift_V": 0.559, "largest_force_left_eV_per_angstrom": 0.219, "dopants": {"Ge": {"effective_coordination_number": 3.98, "oxygen_bond_angstrom": 1.757, "share_of_its_oxygens_on_Si": 0.5, "share_of_its_oxygens_on_Hf": 0.5}, "Y": {"effective_coordination_number": 5.17, "oxygen_bond_angstrom": 2.251, "share_of_its_oxygens_on_Si": 0.72, "share_of_its_oxygens_on_Hf": 0.48}}, "Si_O_Si_bridges": 37, "oxygens_on_one_Si": 22, "O_O_bonds": 0}, "structure_from_the_learned_potentials": {"cell_angstrom": [10.5, 10.5, 29.0], "elements": "Si O O O O O O Si O Si O O Si O Si Si O O O O O O O Si O Si Si Si O Si O O Si O Si O O O Si Si O O O O O O Si Si O O O O O O Si Si O O O O O Si Si O O O O Si O Si O Si O Hf Hf O Hf Hf Hf O O Hf Hf O O Hf Hf O Hf O O O O O O O Hf O Hf Hf O O O Hf O O O O O O Hf O O Hf O O O Hf O O O Hf O O O Hf O Hf O O O O O O O Hf Hf O Hf Hf O O O O O O O Y O O Y O O O Y O O O Ge Y O Ge O Y Y", "tags": "000101010101000101100110101010011100000101101001111000110010110010111110122221212221221211212122211112212211221111111222222112211121212112212111111111111111111111111", "positions_angstrom": [[4.192, 7.309, 6.136], [10.113, 2.678, 6.812], [5.676, 0.878, 5.014], [5.749, 3.588, 11.62], [7.445, 2.252, 6.52], [5.506, 7.752, 14.526], [2.158, 2.069, 6.291], [4.512, 8.156, 13.312], [2.629, 6.923, 5.909], [0.706, 1.618, 15.542], [1.363, 6.406, 8.237], [2.503, 5.095, 10.435], [7.486, 5.762, 8.471], [6.693, 7.176, 8.358], [5.198, 10.013, 5.834], [8.247, 0.334, 9.667], [8.448, 8.192, 6.27], [7.288, 5.208, 9.964], [0.573, 7.721, 13.982], [10.499, 6.681, 5.869], [5.989, 3.708, 5.147], [1.896, 1.856, 11.055], [10.124, 8.51, 11.658], [3.377, 1.341, 7.087], [9.981, 3.512, 12.996], [1.363, 6.176, 6.609], [5.153, 6.992, 15.929], [5.959, 2.256, 5.897], [4.373, 4.363, 20.332], [1.162, 3.162, 6.973], [6.44, 9.789, 6.855], [10.162, 5.984, 12.391], [1.353, 4.946, 9.257], [9.523, 0.358, 10.713], [8.837, 1.728, 7.117], [5.156, 6.067, 5.777], [8.263, 9.516, 8.673], [6.666, 4.734, 7.517], [5.213, 7.354, 8.975], [0.498, 7.326, 12.396], [4.788, 8.552, 5.23], [3.915, 0.372, 10.955], [4.46, 6.514, 10.104], [4.737, 2.256, 6.997], [6.867, 0.384, 10.525], [1.644, 3.34, 8.528], [6.424, 5.077, 5.923], [7.251, 4.125, 11.208], [8.159, 2.879, 10.906], [6.204, 3.361, 14.286], [1.405, 0.082, 15.485], [8.926, 6.031, 7.787], [8.643, 1.626, 8.725], [3.774, 10.405, 6.503], [5.216, 2.998, 13.04], [9.24, 4.898, 13.18], [4.245, 7.67, 7.734], [7.83, 5.786, 5.422], [5.289, 8.879, 9.558], [1.404, 4.589, 6.286], [7.755, 4.986, 12.51], [0.268, 9.956, 11.3], [8.938, 6.659, 6.277], [8.978, 0.225, 6.505], [1.697, 2.421, 14.546], [2.813, 1.052, 8.584], [10.445, 4.663, 9.906], [2.532, 0.715, 10.11], [1.476, 9.954, 10.205], [3.206, 6.386, 11.167], [8.957, 5.397, 14.742], [8.029, 9.513, 7.063], [7.886, 9.524, 20.432], [9.624, 1.555, 23.559], [4.376, 9.388, 22.458], [0.877, 7.95, 23.982], [6.125, 1.553, 23.559], [1.07, 3.074, 18.741], [9.624, 6.804, 23.558], [4.405, 9.946, 20.224], [2.626, 8.272, 22.165], [7.874, 9.391, 22.461], [2.625, 6.801, 23.555], [8.914, 8.332, 15.81], [0.871, 5.509, 23.924], [0.875, 4.138, 22.456], [9.544, 5.598, 19.572], [7.87, 5.511, 23.931], [9.636, 0.014, 19.922], [0.94, 9.475, 20.379], [7.876, 2.704, 23.985], [3.945, 7.695, 16.678], [6.125, 3.024, 22.17], [3.323, 9.079, 13.958], [7.876, 7.953, 23.986], [4.374, 7.95, 23.984], [7.873, 4.141, 22.459], [4.366, 2.892, 16.512], [10.416, 6.58, 15.736], [6.3, 0.036, 19.635], [6.589, 6.872, 16.726], [2.625, 3.021, 22.164], [4.373, 2.7, 23.984], [8.031, 8.05, 17.574], [7.87, 0.262, 23.934], [9.613, 0.302, 21.974], [9.489, 6.376, 17.617], [4.389, 6.868, 19.684], [0.877, 2.7, 23.983], [2.62, 0.297, 21.973], [2.554, 0.225, 19.854], [1.285, 5.294, 15.641], [5.817, 1.923, 19.013], [4.397, 3.273, 18.435], [6.775, 9.566, 17.989], [7.38, 2.795, 16.708], [9.599, 3.853, 18.53], [0.875, 9.388, 22.457], [9.623, 8.276, 22.17], [6.12, 0.301, 21.974], [0.871, 0.259, 23.926], [4.375, 4.139, 22.456], [2.621, 5.547, 21.972], [7.842, 4.408, 20.299], [0.723, 0.072, 12.718], [6.125, 6.802, 23.558], [6.119, 5.55, 21.972], [6.086, 5.843, 19.881], [2.266, 9.587, 18.196], [2.656, 4.501, 18.299], [4.375, 0.259, 23.929], [8.224, 1.286, 19.338], [6.126, 8.275, 22.17], [0.608, 1.426, 19.763], [9.612, 5.551, 21.973], [2.972, 9.327, 16.047], [7.663, 3.036, 18.635], [9.624, 3.026, 22.17], [2.625, 1.552, 23.556], [2.747, 5.786, 19.87], [4.374, 5.508, 23.928], [1.045, 6.929, 19.341], [7.788, 6.858, 19.434], [0.878, 4.518, 20.299], [1.127, 8.019, 16.631], [2.953, 2.017, 19.107], [1.862, 7.286, 11.501], [6.987, 4.72, 15.728], [0.898, 2.319, 16.974], [4.347, 0.115, 16.214], [2.771, 1.21, 13.097], [5.475, 9.036, 12.335], [6.118, 4.546, 18.306], [9.786, 9.11, 18.418], [10.08, 9.711, 14.535], [3.675, 3.464, 13.23], [5.06, 1.373, 13.368], [4.001, 6.75, 12.577], [0.928, 8.396, 18.342], [5.822, 1.492, 15.593], [4.847, 5.45, 15.565], [5.43, 9.949, 10.866], [9.7, 1.229, 15.152], [10.259, 2.827, 11.013], [3.006, 4.168, 15.222]]}, "structure_after_r2SCAN": {"cell_angstrom": [10.5, 10.5, 29.0], "elements": "Si O O O O O O Si O Si O O Si O Si Si O O O O O O O Si O Si Si Si O Si O O Si O Si O O O Si Si O O O O O O Si Si O O O O O O Si Si O O O O O Si Si O O O O Si O Si O Si O Hf Hf O Hf Hf Hf O O Hf Hf O O Hf Hf O Hf O O O O O O O Hf O Hf Hf O O O Hf O O O O O O Hf O O Hf O O O Hf O O O Hf O O O Hf O Hf O O O O O O O Hf Hf O Hf Hf O O O O O O O Y O O Y O O O Y O O O Ge Y O Ge O Y Y", "tags": "000101010101000101100110101010011100000101101001111000110010110010111110122221212221221211212122211112212211221111111222222112211121212112212111111111111111111111111", "positions_angstrom": [[4.192, 7.309, 6.136], [10.113, 2.678, 6.812], [5.676, 0.878, 5.014], [5.92, 3.735, 11.637], [7.445, 2.252, 6.52], [5.796, 7.533, 14.448], [2.158, 2.069, 6.291], [4.76, 7.959, 13.267], [2.629, 6.923, 5.909], [1.272, 1.794, 15.525], [1.363, 6.406, 8.237], [2.536, 5.071, 10.42], [7.486, 5.762, 8.471], [6.693, 7.176, 8.358], [5.198, 10.013, 5.834], [8.303, 0.321, 9.667], [8.448, 8.192, 6.27], [7.392, 5.241, 9.966], [0.812, 7.742, 13.846], [10.499, 6.681, 5.869], [5.989, 3.708, 5.147], [2.056, 1.892, 11.066], [10.292, 8.434, 11.513], [3.377, 1.341, 7.087], [10.099, 3.438, 12.925], [1.363, 6.176, 6.609], [5.505, 6.972, 15.959], [5.959, 2.256, 5.897], [4.996, 4.513, 20.203], [1.162, 3.162, 6.973], [6.44, 9.789, 6.855], [10.542, 5.897, 12.338], [1.367, 4.951, 9.248], [9.613, 0.331, 10.673], [8.837, 1.728, 7.117], [5.156, 6.067, 5.777], [8.263, 9.516, 8.673], [6.666, 4.734, 7.517], [5.213, 7.354, 8.975], [0.718, 7.328, 12.276], [4.788, 8.552, 5.23], [4.036, 0.377, 10.979], [4.564, 6.41, 10.065], [4.737, 2.256, 6.997], [6.948, 0.349, 10.563], [1.644, 3.34, 8.528], [6.424, 5.077, 5.923], [7.43, 4.194, 11.209], [8.264, 2.894, 10.924], [6.591, 3.422, 14.208], [2.196, 0.399, 15.247], [8.926, 6.031, 7.787], [8.643, 1.626, 8.725], [3.774, 10.405, 6.503], [5.499, 3.077, 13.05], [9.518, 4.893, 13.097], [4.245, 7.67, 7.734], [7.83, 5.786, 5.422], [5.231, 8.874, 9.566], [1.404, 4.589, 6.286], [8.033, 5.085, 12.458], [0.348, 9.937, 11.301], [8.938, 6.659, 6.277], [8.978, 0.225, 6.505], [1.827, 2.697, 14.326], [2.813, 1.052, 8.584], [10.465, 4.661, 9.907], [2.644, 0.717, 10.126], [1.58, 9.983, 10.237], [3.341, 6.306, 11.14], [9.344, 5.413, 14.673], [8.029, 9.513, 7.063], [8.498, 9.646, 20.309], [10.255, 1.713, 23.422], [5.007, 9.547, 22.321], [1.508, 8.108, 23.846], [6.756, 1.712, 23.423], [1.712, 3.211, 18.665], [10.255, 6.963, 23.421], [5.009, 10.064, 20.094], [3.257, 8.43, 22.029], [8.505, 9.55, 22.325], [3.256, 6.96, 23.418], [9.292, 8.392, 15.721], [1.503, 5.667, 23.788], [1.506, 4.296, 22.32], [10.127, 5.699, 19.419], [8.501, 5.669, 23.795], [10.241, 0.109, 19.779], [1.55, 9.613, 20.266], [8.507, 2.862, 23.848], [4.322, 7.736, 16.689], [6.756, 3.182, 22.033], [3.618, 8.887, 13.956], [8.507, 8.111, 23.849], [5.005, 8.108, 23.847], [8.505, 4.299, 22.323], [4.91, 2.811, 16.465], [10.788, 6.624, 15.576], [6.912, 0.175, 19.536], [6.981, 6.968, 16.706], [3.256, 3.18, 22.028], [5.004, 2.859, 23.847], [8.481, 8.132, 17.49], [8.501, 0.42, 23.797], [10.244, 0.46, 21.838], [9.995, 6.479, 17.507], [5.021, 6.994, 19.532], [1.508, 2.858, 23.846], [3.252, 0.456, 21.836], [3.16, 0.317, 19.71], [1.767, 5.494, 15.688], [6.45, 2.066, 18.971], [5.026, 3.361, 18.327], [7.328, 9.705, 17.893], [7.918, 2.862, 16.575], [10.243, 3.941, 18.392], [1.507, 9.546, 22.32], [10.255, 8.434, 22.033], [6.751, 0.459, 21.837], [1.503, 0.417, 23.79], [5.006, 4.297, 22.32], [3.253, 5.705, 21.836], [8.475, 4.513, 20.152], [0.792, 0.056, 12.725], [6.756, 6.96, 23.422], [6.75, 5.708, 21.835], [6.687, 5.935, 19.741], [2.773, 9.722, 18.012], [3.3, 4.613, 18.174], [5.006, 0.417, 23.793], [8.841, 1.376, 19.179], [6.757, 8.433, 22.034], [1.207, 1.512, 19.529], [10.244, 5.709, 21.836], [3.555, 9.422, 15.924], [8.295, 3.118, 18.474], [10.256, 3.184, 22.033], [3.256, 1.71, 23.42], [3.376, 5.938, 19.705], [5.006, 5.666, 23.792], [1.684, 7.068, 19.082], [8.374, 6.974, 19.358], [1.506, 4.677, 20.161], [1.474, 8.316, 16.318], [3.579, 2.148, 19.085], [2.108, 7.347, 11.428], [7.366, 4.774, 15.66], [1.834, 2.619, 16.798], [5.082, 0.002, 16.074], [3.009, 1.403, 13.049], [5.666, 8.897, 12.287], [6.75, 4.625, 18.168], [10.323, 9.185, 18.303], [10.725, 9.741, 14.753], [3.982, 3.537, 13.35], [5.341, 1.447, 13.309], [4.184, 6.584, 12.544], [1.454, 8.509, 18.079], [6.369, 1.523, 15.449], [5.203, 5.402, 15.763], [5.522, 9.901, 10.884], [10.298, 1.195, 15.614], [10.365, 2.776, 10.935], [3.325, 4.14, 15.382]]}, "run_times": ["melt and quench of 2 cells with the learned potential PET-MAD, 64 runs (165 atoms): 2,286 to 6,324 s each on 4 vCPUs (AMD EPYC, Intel Xeon).", "r²SCAN relaxation, 128 runs (165 atoms): 93 to 1,275 s each on 16 vCPUs (AMD EPYC, Intel Xeon).", "HSE06 single point, 4 runs (165 atoms): 415 to 929 s each on 16 vCPUs (AMD EPYC, Intel Xeon)."]}